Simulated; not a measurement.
{"step": "SiHCl2* → SiHCl* + Cl*", "face": "Ir(111)", "about": "Part of a network of reactions for the thermal atomic layer deposition of Ir on itself. The slab was cut from the crystal at rev-vdW-DF2's lattice (a = 3.859 Å), and is 11.1 Å thick, with its lowest 67% of atoms held. In rev-vdW-DF2's tests of this slab with Cl, CO and an adatom, a finer k-mesh than the energies' moved an energy of adsorption by up to 0.02 eV (1.0%), a wider cell (where the site was the same) by 0.05 eV (2.3%), and more held layers by 0.06 eV (2.9%), where the percentages are of those energies' mean size.", "method": "Plane-wave PAW DFT in our DFT code. rev-vdW-DF2 made the structures and vibrations, from starts that learned potentials proposed, and r²SCAN+rVV10, optB88-vdW and RPBE are single points on those structures. optB88-vdW is close kin to rev-vdW-DF2, so their agreement shows little, and RPBE has no dispersion, so it binds large fragments too weakly. A star marks what is adsorbed. Each fragment is alone in its cell on a clean face, where a film that grows is crowded and rough. Energies are electronic, with no zero-point energy unless they say so. The slab is Ir96, with its lowest 64 atoms held, in a cell of 1.03 nm² by 27.5 Å, with a dipole correction. Its k-mesh is 2×2 shifted for structures and 3×3 shifted for energies, which are extrapolated from a Gaussian smearing of 0.2 eV. Each energy had a search for lower electronic states. rev-vdW-DF2's also tested for a magnet, and the other methods have spin only where it found one. Wavenumbers are with the slab held still, so by the reduced mass the stretch of a bond to one of its atoms is too low, by up to about half where that atom is much the lighter. Reactants and products are each at their lowest found, and apart, from runs that aren't among those timed here. Atoms count as bonded within 1.22 times the sum of their covalent radii plus 0.1 Å, and hollows of different stacking aren't told apart.", "search": "The learned potential PET-MAD began 18 scans and 40 guesses with the bonds half made, and refined the lowest, which it also tried at 24 other places. Another learned potential climbed from 32 copies of the lowest tops. DFT tried 2 of the lowest paths, and a lower one may exist. Moves between sites and conformers are taken to be faster than the step. One calculator jumped between all these structures, which is the likely cause of any warning on its trajectory's energy.", "known_errors": ["Against 15 barriers of small molecules on Ru, Rh, Ir and NiAl, derived from measurements (three are those of functionals that match molecular beams, one of them RPBE), the mean absolute error was 0.41 eV (46% of the mean size) in rev-vdW-DF2, 0.50 (55%) in r²SCAN+rVV10, 0.35 (39%) in optB88-vdW and 0.16 (18%) in RPBE. On average rev-vdW-DF2 put the 7 from the gas 0.56 eV (77%) too low, the 5 splittings on the surface 0.29 eV (31%) too low and the 3 recombinations 0.28 eV (22%) too high. In rev-vdW-DF2, 29 differences between them of over 0.2 eV (0.87 on average) were 58% off, and 86% had the right sign. So rev-vdW-DF2 missed our pass mark (0.2 eV and 25%, with differences under 50% off and 85% right in sign). RPBE met it. Trends between faces are barely tested. No measured case had a halogen, a precursor or a large ligand, or was on Mo or a silicide.", "A random 162 steps were searched again on PET-MAD alone, about three times as hard and from another seed. In rev-vdW-DF2 its top was over 0.1 eV lower (about 14% of a typical barrier) in 24, and that much higher in 11. Only 10 of the lower ones were converged saddles that lead to the products, and those were at most 0.5 eV lower.", "As a test of the program alone, VASP made r²SCAN+rVV10 single points on the same structures for 1099 steps of smaller fragments without spin. Its barriers differed from our DFT code's by a mean 0.004 eV (0.6% of their mean size), and by at most 0.03."], "outcome": "The top is a saddle that was converged on DFT's forces, with a negative curvature along its mode. DFT relaxations from its two sides gave the structures before and after it. Those could stop at 0.05 eV/Å, so either may be a shelf and no true minimum.", "top_above_the_reactants_eV": {"rev-vdW-DF2": 0.28, "r²SCAN+rVV10": 0.23, "optB88-vdW": 0.37, "RPBE": 0.49, "range": "0.26 eV, 76% of their mean size (0.14 eV without RPBE)"}, "reaction_energy_eV": {"rev-vdW-DF2": -0.45, "r²SCAN+rVV10": -0.6, "optB88-vdW": -0.3, "RPBE": -0.14, "range": "0.46 eV, 123% of their mean size (0.30 eV without RPBE)", "signs": "agree"}, "rates": {"about": "By transition-state theory, at kT/h over the highest in free energy of the top and the two sides, with no tunnelling, diffusion or count of equivalent paths. Where two fragments meet, a constant is per site, and is to be multiplied by both coverages. The adsorbate's atoms vibrate harmonically on a rigid slab, with imaginary modes and those under 50 cm⁻¹ raised to that, which understates the entropy of what is loosely bound.", "°C": [200, 300, 400], "forward": {"rev-vdW-DF2_zero_point_change_to_the_top_eV": -0.02, "rev-vdW-DF2_prefactor_over_the_top_at_300_°C_per_s": "1.7e+12", "log10_rate_constant_per_s": {"rev-vdW-DF2": [9.4, 9.9, 10.3], "r²SCAN+rVV10": [9.9, 10.3, 10.6], "optB88-vdW": [8.4, 9.1, 9.6], "RPBE": [7.2, 8.1, 8.7], "range": [2.7, 2.2, 1.9], "range_without_RPBE": [1.5, 1.2, 1.0]}}, "backward": {"rev-vdW-DF2_zero_point_change_to_the_top_eV": 0.0, "rev-vdW-DF2_prefactor_over_the_top_at_300_°C_per_s": "4.7e+12", "log10_rate_constant_per_s": {"rev-vdW-DF2": [4.9, 6.2, 7.2], "r²SCAN+rVV10": [3.8, 5.3, 6.4], "optB88-vdW": [5.5, 6.7, 7.6], "RPBE": [5.9, 7.1, 7.9], "range": [2.1, 1.8, 1.5], "range_without_RPBE": [1.7, 1.4, 1.2]}}}, "in_rev-vdW-DF2": {"apart": {"SiHCl2*": "Si to 1 Ir; Cl to 1 Ir", "Cl*": "Cl to 3 Ir", "SiHCl*": "Si to 3 Ir; Cl to 1 Ir"}, "along_the_path": {"before": {"eV_against_the_top_on_the_structures_mesh": -0.27, "parting_Cl1–Si2_Å": 2.17, "bonded": "Cl to 1 Ir (×2); Si to 1 Ir"}, "top": {"eV_against_the_top_on_the_structures_mesh": 0.0, "parting_Cl1–Si2_Å": 2.48, "bonded": "Cl to 1 Ir (×2); Si to 3 Ir"}, "after": {"eV_against_the_top_on_the_structures_mesh": -0.31, "parting_Cl1–Si2_Å": 3.19, "bonded": "Cl to 2 Ir; Si to 3 Ir; Cl to 1 Ir"}}, "at_the_top": {"bonds_to_the_slab_Å": {"Cl1–Ir(s)": [2.44], "Si2–Ir(s)": [2.3, 2.44, 2.95], "Cl4–Ir(s)": [2.56]}, "own_bonds_Å": {"Cl1–Si2": 2.48, "Si2–H3": 1.49, "Si2–Cl4": 2.18}, "bader_charge_e": 0.47, "bader_charges_e": {"Cl1": -0.44, "Si2": 2.11, "H3": -0.59, "Cl4": -0.6}, "work_function_eV": {"clean": 5.75, "with_it": 5.39}, "d_band_centre_of_the_bonded_atoms_when_clean_eV": -2.13, "largest_move_of_a_slab_atom_Å": 0.19, "wavenumbers_cm-1": "80i 58 79 126 144 203 262 335 397 653 694 2158", "structure_Å": "Cl1 0.00 0.00 2.49; Si2 -0.97 -2.22 1.99; H3 -1.74 -2.11 3.25; Cl4 0.86 -3.23 2.61; Ir(s) -0.37 -0.71 0.18; Ir(s) 1.05 -3.17 0.06; Ir(s) -1.78 -3.18 0.06"}}, "run_times": ["a search for a fragment's poses with the learned potential PET-MAD (100 atoms): 643 s on 16 vCPUs (AMD EPYC).", "a search for a step's saddles with the learned potential PET-MAD (100 atoms): 1,103 s on 16 vCPUs (Intel Xeon).", "rev-vdW-DF2 search for a saddle and its ends in our DFT code, with the learned potential PET-MAD choosing the steps (100 atoms): 920 s on 16 vCPUs (Intel Xeon).", "rev-vdW-DF2 relaxation of a slab in our DFT code (96 atoms): 58 s on 16 vCPUs (AMD EPYC).", "rev-vdW-DF2 single point on a slab in our DFT code, with a search for lower electronic states, 3 runs (96 to 100 atoms): 30 to 943 s each on 16 vCPUs (AMD EPYC, Intel Xeon).", "r²SCAN+rVV10 single point on a slab in our DFT code, with a search for lower electronic states, 2 runs (96 to 100 atoms): 206 to 406 s each on 16 vCPUs (AMD EPYC, Intel Xeon).", "optB88-vdW single point on a slab in our DFT code, with a search for lower electronic states, 2 runs (96 to 100 atoms): 52 to 104 s each on 16 vCPUs (AMD EPYC, Intel Xeon).", "RPBE single point on a slab in our DFT code, with a search for lower electronic states, 2 runs (96 to 100 atoms): 39 to 54 s each on 16 vCPUs (AMD EPYC).", "searches for saddles and their ends with a learned potential, and not DFT (100 atoms): 10 s on one shared H100.", "rev-vdW-DF2 force constants of an adsorbate by finite differences in our DFT code (100 atoms): 593 s on 16 vCPUs (AMD EPYC)."]}